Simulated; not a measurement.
{"formula": "ZrSnS3", "space_group": "Pnma", "property": "point defect", "of": {"defect": "S on Sn's site"}, "method": {"name": "r²SCAN+rVV10 supercell at one k-point, searched from several starting structures in PBEsol, corrected for its size, and set against HSE06's band edges", "program": "VASP 6.6.1, with our DFT code for the band edges and the permittivity, and pydefect 0.10.1 for the correction"}, "notes": ["Charges from +2 to 0 were calculated, in a supercell of 60 atoms whose images lie 10.0 Å apart. There, at one mean-value k-point, away from Γ, VASP relaxed twelve defect structures with PBEsol, and then, with r²SCAN+rVV10, the best at each charge that the defect held. A relaxation stops, often at its first step in the second functional, once it is predicted to gain under 4 meV more in the first or 8 meV in the second, and that gain is counted. One that runs out of steps may have up to 50 meV left. The size correction (after Kumagai and Oba) uses a static permittivity of 16 to 31 by axis.", "Only the nearest neighbours are listed, so longer bonds may be left out.", "The remaining notes are on the crystal's structure and ground state.", "The gap in r²SCAN+rVV10 is typically 20 to 30% too narrow, by our tests."], "caution": "Some of these results are doubtful; see the notes after them.", "structure": {"cell": {"a": 9.303, "b": 3.728, "c": 13.83}, "sites": [["Zr", "4c", 0.1622, 0.25, 0.0484], ["Sn", "4c", 0.0445, 0.25, 0.6715], ["S", "4c", 0.0113, 0.25, 0.8921], ["S", "4c", 0.1702, 0.25, 0.4928], ["S", "4c", 0.2719, 0.25, 0.2167]], "relaxed_in": "r²SCAN+rVV10", "starting_structure": "a measured one from the Crystallography Open Database"}, "values": {"host_band_gap_eV": 1.52, "stable_charges": [2, 0], "further_charges_may_be_stable": true, "transition_levels": [{"charges": "+2/0", "above_valence_band_eV": 0.34, "below_conduction_band_eV": 1.18}], "formation_energy_with_fermi_level_at_valence_band_top_eV": {"+2": 1.42, "+1": 1.83, "0": 2.11}, "formation_energy_with_fermi_level_in_mid_gap_eV": 2.11, "growth_for_these_energies": {"favours_the_defect": "most", "chemical_potentials_from_elements_at_0_K_eV": {"S": -0.45, "Sn": -0.67}, "in_equilibrium_with": ["solid ZrS₂ from the Materials Project", "solid SnS₂ from the Materials Project"]}, "opposite_growth": {"chemical_potentials_from_elements_at_0_K_eV": {"S": -1.12, "Sn": 0.0}, "in_equilibrium_with": ["elemental Sn", "solid ZrS₂ from the Materials Project"], "adds_to_formation_energy_eV": 1.35}, "capture_of_a_carrier": {"charge_before": 2, "captures": "electron", "zero_phonon_line_eV": 1.12, "relaxation_energy_eV": 0.67, "mean_phonon_energy_meV": 21, "huang_rhys_factor": null, "classical_barrier_to_nonradiative_capture_eV": 0.07, "emission_peak_if_radiative_eV": null, "emission_width_at_300_K_eV": null}}, "ground_state": {"method": "r²SCAN+rVV10", "program": "our DFT code", "energy_above_hull_meV_per_atom": 0, "magnetic_order": "none"}, "notes_on_the_results": {"notes": ["Aligned by the mean electrostatic potential, HSE06's valence-band top lies 0.20 eV below r²SCAN+rVV10's, and its conduction-band bottom 0.20 eV above r²SCAN+rVV10's, whose gap is 1.13 eV with the supercell's settings. These values leave out spin–orbit coupling, which hardly changes the ground state's gap. Unless it is said below, a deep level stays put while those edges move, so its depth changes by that edge's shift.", "The level (+2/0) takes more than one electron at once, but there the charge +1 lies 0.07 eV higher, so near that a negative U isn't shown.", "At a charge of +2, it has 2 S at 2.08 Å, where Sn had 4 S at 2.60 to 3.07 Å (of which 2 S are now 3.45 to 3.87 Å away), and lies 1.0 Å off the site, and one S atom has moved 1.3 Å away from the defect's site. At a charge of 0, it has 3 S at 2.09 to 3.09 Å, where Sn had 4 S at 2.60 to 3.07 Å (of which 1 S is now 3.29 Å away).", "At a charge of +2 the defect can capture an electron from the conduction-band bottom, which frees 1.12 eV. The atoms then move, by 20.7 amu^½ Å in mass-weighted distance, and give 0.67 eV to phonons, so the emission peaks at 0.45 eV. Of that relaxation, 0.04 eV is the correction for the cell's size, mostly for the ions' polarisation beyond it. The motion and its forces are only those within the cell. By the forces that set off that motion, the phonons' mean energy is 21 meV, and so the Huang–Rhys factor is 32. That makes the band 0.28 eV wide at half its height in the cold, and 0.45 eV at 300 K. The two states' parabolas cross 0.07 eV up, which is the classical barrier to capture without light. Any error in HSE06's gap passes into these energies. This capture is at the level (+2/+1), 0.41 eV above the valence-band top and 1.12 eV below the conduction-band bottom. That isn't among the levels above, since the state at a charge of +1 misses being stable by 0.07 eV where it comes nearest. In that state, with one unpaired electron and 46% of the atoms' spin on one S, it has 3 S at 2.04 to 2.83 Å, where Sn had 4 S at 2.60 to 3.07 Å (of which 1 S is now 3.25 Å away), and lies 0.5 Å off the site. Stiff modes rule the phonons' mean energy, and far softer ones the atoms' motion, so that Huang–Rhys factor can't be trusted. By these energies so much of what the capture frees goes to phonons that it would hardly give light, so its peak and width are only for information. In our tests in GaN, this method's emission peaks were 0.15 to 0.9 eV too low.", "No run was made at a negative charge, since the search stops where PBEsol shows no level of the defect's own for more electrons, so such a state isn't ruled out."], "on_the_method": {"known_error": "This sort of defect wasn't checked systematically, but donors' levels deeper than 0.1 eV were 0.4 eV from measured ones on average, and anion vacancies' 0.6 eV; formation energies were 0.5 eV off for Schottky and Frenkel pairs, nearly all in halides, and a like calculation of neutral oxygen vacancies was 0.8 eV off."}}, "run_times": {"this_property": ["Our DFT code, r²SCAN single point, 2 runs (20 atoms): 8 s (20 k-points) and 48 s (84 k-points) on 4 vCPUs.", "Our DFT code, r²SCAN single point with band energies (20 atoms, 20 k-points, bands at 93 k-points): 15 s on 16 vCPUs (AMD EPYC).", "Our DFT code, r²SCAN single point with band energies (20 atoms, 20 k-points, bands at 14 k-points): 28 s on 4 vCPUs (Intel Xeon).", "Our DFT code, HSE06 single point with band energies (20 atoms, 32 k-points, bands at 3 k-points): 2.9 min on 32 vCPUs (AMD EPYC).", "Our DFT code, r²SCAN single point with band energies (20 atoms, 48 k-points, bands at 4 k-points): 16 s on 4 vCPUs (AMD EPYC).", "Our DFT code, r²SCAN DFPT Γ-point phonons, permittivity and Born charges with their ground state (20 atoms, 60 k-points, further k-points of its own for the field's response): 2.4 min on 16 vCPUs (AMD EPYC).", "pydefect, finite-size charge corrections, 11 runs: 2 to 3 s each on 4 vCPUs (AMD EPYC), summing to 23 s.", "Its runs, timed or not, include those on the perfect crystal, and any on an element, but not those behind its hull of competing phases."]}}